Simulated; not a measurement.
{"formula": "CoAuSe2", "space_group": "P6_3/mmc", "property": "relaxed structure and formation energy", "method": {"name": "r²SCAN", "program": "our DFT code", "known_error": "On compounds other than oxides and halides in our tests, it missed measured formation enthalpies by 0.06 eV per atom and volumes by 1.6% on average. Its competing phases and elements may have used any of our builds. Put on one zero, their energies agreed within 0.13 meV per atom in nine of ten, but about one magnetic run in fifty ended in another state."}, "notes": ["A learned potential took the relaxation's first steps, and DFT finished it. No distortion of lower symmetry was looked for, except any that an order of spins or orbitals brings, so the crystal may be unstable against one.", "The values with spin–orbit coupling rest on a further run, with no atom moved. All the others leave it out. In our tests on six compounds, our DFT code and VASP differed by 0.01 eV per atom on average in the coupling's effect on the formation energy.", "The hull is built from a list of measured and predicted phases of these elements, in the same method. Most of those were relaxed by a learned potential and then loosely by DFT, which in a few left the potential's cell as it was.", "In our tests the cohesive energies of 22 transition metals missed by 0.4 eV per atom on average, and a compound carries its elements' errors in proportion.", "The formation energy is relative to ferromagnetic fcc Co (lower in r²SCAN than its usual form), fcc Au and trigonal Se."], "caution": "Some of these results are doubtful; see the notes after them.", "structure": {"cell": {"a": 3.537, "c": 14.554}, "sites": [["Co", "2a", 0, 0, 0], ["Au", "2c", "1/3", "2/3", 0.25], ["Se", "4f", "1/3", "2/3", 0.0829]], "relaxed_in": "r²SCAN", "before_relaxation": {"source": "a calculated one from the Alexandria database", "space_group": "P6_3/mmc", "cell": {"a": 3.557, "c": 14.687}, "sites": [["Co", "2a", 0, 0, 0], ["Au", "2c", "1/3", "2/3", 0.25], ["Se", "4f", "1/3", "2/3", 0.0817]]}}, "values": {"formation_energy_eV_per_atom": -0.258, "energy_above_hull_meV_per_atom": 0, "cohesive_energy_eV_per_atom": 3.56, "band_gap_eV": 0.0, "states_at_fermi_level_per_eV_per_atom": 0.06, "unenhanced_sommerfeld_coefficient_mJ_per_K2_per_mol_of_atoms": 0.14, "density_g_per_cm3": 8.72, "volume_Å3_per_atom": 19.71, "magnetic_order": "none", "formation_energy_with_spin_orbit_eV_per_atom": -0.247, "band_gap_with_spin_orbit_eV": 0.0, "states_at_fermi_level_with_spin_orbit_per_eV_per_atom": 0.1, "dimensions_of_bonding": 3, "is_polar": false, "nearest_neighbours_Å": {"Co–Se": 2.37, "Au–Se": 2.43}, "neighbours": {"Co": "6 Se at 2.37 Å [CoSe₆ octahedron, angles 84 to 96°]", "Au": "2 Se at 2.43 Å (180° apart)", "Se": "3 Co at 2.37 Å and 1 Au at 2.43 Å"}, "shortest_distances_of_other_pairs_Å": {"Co–Co": 3.54, "Au–Au": 3.54}, "lowest_mixture_of_other_formulas": [{"formula": "CoSe2", "space_group": "Pnnm", "share_of_atoms": 0.75, "formation_energy_eV_per_atom": -0.335, "structure_is_from": "the Materials Project"}, {"formula": "Au", "share_of_atoms": 0.25}], "energy_above_that_mixture_meV_per_atom": -7}, "notes_on_the_results": {"notes": ["The states at the Fermi level are averaged over about 0.1 eV. Its bands overlap so little that this average may be what gives it most of them, so they and the Sommerfeld coefficient are only rough.", "Through its 6 Se, Co shares edges with 6 Co. That count leaves out Au.", "Another structure of this formula, one from Alexandria in space group P2_1/m, lies 3 meV per atom below the crystal, which counts as a tie, and has nearly the same volume.", "No lower state came from starting with parallel or opposed spins.", "Any gap is under 0.05 eV, as the valence and conduction bands touch or nearly do.", "With spin–orbit coupling it has no gap, as the valence and conduction bands overlap by at least 0.20 eV. Without it there is none, as they touch.", "Its bands, in r²SCAN, touch or overlap only slightly, and that functional can close a real gap."]}, "run_times": {"relaxation_and_ground_state": ["The learned potential PET-OMat, first guess at the structure, which DFT may not use (8 atoms): 10 s on 4 vCPUs (AMD EPYC).", "Our DFT code, r²SCAN single point, 10 runs (8 atoms): from 5 s (300 k-points, light settings) to 13 s (400 k-points, spin-polarised, light settings) on 4 vCPUs (AMD EPYC), summing to 88 s.", "Our DFT code, r²SCAN single point, 6 runs (spin-polarised, light settings): from 13 s (16 atoms, 150 k-points) to 47 s (32 atoms, 108 k-points) on 16 vCPUs, summing to 2.7 min.", "Our DFT code, r²SCAN relaxation, 2 runs (8 atoms): 8 s (128 k-points, 5 steps) and 10 s (363 k-points, 2 steps) on 4 vCPUs (AMD EPYC).", "Our DFT code, r²SCAN single point with band energies, 2 runs (8 atoms, 363 k-points): 6 s (bands at 13 k-points) and 14 s (bands at 144 k-points) on 4 vCPUs (AMD EPYC).", "Our DFT code, r²SCAN single point with band energies (8 atoms, 363 k-points, bands at 366 k-points): 16 s on 16 vCPUs (Intel Xeon).", "Our DFT code, r²SCAN single point with density of states (8 atoms, 128 k-points, 1,024-point k-mesh for the density of states): 9 s on 4 vCPUs (AMD EPYC).", "Our DFT code, r²SCAN+SOC single point with density of states (8 atoms, 128 k-points, 1,024-point k-mesh for the density of states): 18 s on 16 vCPUs (Intel Xeon).", "Our DFT code, r²SCAN+SOC single point with band energies (8 atoms, 128 k-points, bands at 11 k-points): 16 s on 4 vCPUs (AMD EPYC).", "Together these used 62 vCPU-minutes."]}}